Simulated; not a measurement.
{"formula": "GaP", "space_group": "P6_3mc", "property": "point defect", "of": {"defect": "Si on Ga's site"}, "method": {"name": "HSE06 supercell at one k-point, with the atoms held where r²SCAN left them after a search in PBEsol, and corrected for its size", "program": "VASP 6.6.1, with our DFT code for the band gap and the permittivities, and pydefect 0.10.1 for the correction", "known_error": "Twenty donors' levels were 0.13 eV from measured ones on average, but the eight deeper than 0.1 eV were 0.3 off and the worst 1.2."}, "notes": ["Charges from +1 to −1 were calculated, in a supercell of 48 atoms whose images lie 10.0 Å apart. There, at one mean-value k-point, away from Γ, VASP relaxed ten defect structures with PBEsol, and then, with r²SCAN, the best at each charge that the defect held. A relaxation stops, often at its first step in the second functional, once it is predicted to gain under 4 meV more in the first or 8 meV in the second, and that gain is counted. One that runs out of steps may have up to 50 meV left. The size correction (after Kumagai and Oba) uses a static permittivity of 10.9 to 11.6 by axis.", "Only the nearest neighbours are listed, so longer bonds may be left out.", "A shallow level's depth isn't the hybrid's own, since the model takes its mass and permittivity from the study in r²SCAN.", "The remaining notes are on the crystal's structure and ground state.", "The gap in r²SCAN is typically 20 to 30% too narrow, by our tests."], "structure": {"cell": {"a": 3.844, "c": 6.334}, "sites": [["Ga", "2b", "1/3", "2/3", 0], ["P", "2b", "1/3", "2/3", 0.3739]], "relaxed_in": "r²SCAN", "starting_structure": "a calculated one from the Open Quantum Materials Database"}, "values": {"host_band_gap_eV": 2.17, "stable_charges": [1, 0], "transition_levels": [{"charges": "+1/0", "above_valence_band_eV": 2.14, "below_conduction_band_eV": 0.02, "kind": "shallow donor"}]}, "measured": ["Measured on GaP (zincblende, F-43m): defect level below the conduction band 82.1 meV (for Si, donor).", "Measured on GaP (phase not stated): defect level below the conduction band 85 meV (for Si, 20 K, donor, Ga site, infrared absorption).", "Measured on GaP (F-43m): defect level below the conduction band 88.4 meV (for Si, donor, Ga site, optical ionisation energy, infrared absorption).", "Measured on GaP (zincblende, F-43m): defect level below the conduction band 0.082 eV (for Si, donor, Ga site).", "Measured on GaP (F-43m): defect level below the conduction band 0.082 eV (for Si, donor on Ga site)."], "ground_state": {"method": "r²SCAN", "program": "our DFT code", "energy_above_hull_meV_per_atom": 10, "magnetic_order": "none"}, "notes_on_the_results": {"notes": ["VASP then ran HSE06 on three of the defect's structures and on the perfect cell, with the atoms held. Those are the states that were stable in r²SCAN or might become so, and the hybrid hasn't tested any other charge. The valence-band top is the perfect cell's highest level, moved by r²SCAN's step from its k-point to the true top, and the gap of 2.2 eV is HSE06's by our DFT code.", "As the Fermi level rises through the gap, the defect's charge goes from +1 to 0. (+1/0) is shallow: no deeper state of its electron was found, and a hydrogen-like model with a calculated band mass of 0.2 free-electron masses binds it by roughly 0.022 eV. No negative state was found to be stable in the gap (though the crossing (+1/−1) lies only 0.01 eV inside the conduction band).", "Counting from the valence-band top, the study from r²SCAN's energies, in the same gap, has (+1/−1) at 2.10 eV.", "At a charge of +1, it has 4 P at 2.28 Å, where Ga had 4 P at 2.36 Å.", "The remaining notes are on the crystal's structure and ground state.", "The crystal lies 10 meV per atom above another structure of this formula, a measured one (COD 9008846) in space group F-43m."]}, "run_times": {"this_property": ["Our DFT code, r²SCAN single point (4 atoms, 144 k-points): 5 s on 4 vCPUs (Intel Xeon Platinum 8375C).", "Our DFT code, HSE06 single point with band energies (4 atoms, 144 k-points, bands at 2 k-points): 13 s on 16 vCPUs (AMD EPYC).", "Our DFT code, r²SCAN single point with band energies (4 atoms, 320 k-points, bands at 4 k-points): 5 s on 4 vCPUs (AMD EPYC).", "Our DFT code, r²SCAN DFPT Γ-point phonons, permittivity and Born charges with their ground state (4 atoms, 245 k-points, 600-point k-mesh for the density and further k-points of its own for the field's response): 34 s on 4 vCPUs (AMD EPYC).", "pydefect, finite-size charge corrections, 11 runs: 2 to 3 s each on 4 vCPUs (AMD EPYC), summing to 28 s.", "Its runs, timed or not, include those on the perfect crystal, and the semilocal search for the defect's structures."]}}